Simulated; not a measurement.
{"formula": "BaGaThN3", "space_group": "P2_1/m", "property": "refractive index and optical absorption", "method": {"name": "r²SCAN by independent particles, moved to HSE06's gap, without excitons, local fields, phonons or spin–orbit coupling", "program": "dft", "known_error": "In our tests on 54 crystals with direct gaps over 1.2 eV, it missed the refractive index measured below the gap by 3% on average, while Abbe numbers were about a quarter too high, and absorption near the edge was often only half the measured."}, "notes": ["The onsets share the error of HSE06's gap. In our tests on 150 semiconductors to which it gave 1 to 4 eV, HSE06 missed the measured gap by 0.3 eV on average, and was up to about 1 eV too narrow in ionic ones.", "The remaining notes are on the crystal's structure and ground state.", "The gap in r²SCAN is typically 20 to 30% too narrow, by our tests.", "With spin–orbit coupling a gap in r²SCAN is usually too narrow, so it needn't be nearer the real one than the gap without."], "values": {"refractive_index_at_long_wavelengths": 2.39, "electronic_permittivity": 5.69, "refractive_index_at_589_nm": 2.52, "refractive_index_at_589_nm_by_polarisation": {"at 28° from c": 2.41, "at 38° from a": 2.56, "along b": 2.6}, "birefringence_at_long_wavelengths": 0.158, "birefringence_at_589_nm": 0.19, "abbe_number": null, "onset_of_direct_absorption_at_1_per_μm_eV": 2.88, "onset_above_band_gap_eV": 0.68, "onset_of_direct_absorption_at_10_per_μm_eV": 3.7, "direct_absorption_at_589_nm_per_μm": 0, "efficiency_of_an_ideal_solar_cell_0.5_μm_thick_by_direct_absorption_percent": 5.9}, "structure": {"cell": {"a": 7.893, "b": 3.659, "c": 7.993, "beta": 100.38}, "sites": [["Ba", "2e", 0.2003, 0.25, 0.1779], ["Ga", "2e", 0.608, 0.25, 0.0873], ["Th", "2e", 0.1662, 0.25, 0.6416], ["N", "2e", 0.4849, 0.25, 0.8506], ["N", "2e", 0.8508, 0.25, 0.1514], ["N", "2e", 0.8683, 0.25, 0.5625]], "relaxed_in": "r²SCAN", "starting_structure": "a calculated one from the Alexandria database"}, "ground_state": {"method": "r²SCAN", "program": "dft", "energy_above_hull_meV_per_atom": 80, "magnetic_order": "none"}, "notes_on_the_results": {"notes": ["Every transition is moved up by 0.68 eV, which makes the least direct gap 2.57 eV, as in HSE06. The band gap in HSE06 is 2.20 eV, and without phonons nothing is absorbed between the two.", "The transition across r²SCAN's least direct gap, at Γ, is weak: its Kane energy 2|p|²/m is 0.35 eV, as a mean over polarisations. The first transition at that point whose mean Kane energy is 1 eV or more lies 0.62 eV higher.", "Direct absorption that is under 1 per μm, but can still matter in a thick piece, begins at the least direct gap of 2.57 eV.", "Some polarisation reaches 1 per μm at 2.68 eV, and at 3.15 eV all of them do, a spread of 0.47 eV. The first polarisation lies along b and the last nearly perpendicular to the ab plane, 90° apart.", "Up to 10 eV, the mean ε₂, smoothed by 0.1 eV, has a peak of 7.4 at 6.6 eV.", "The mean index rises by 0.1306 from 656 to 486 nm, for an Abbe number of 11.6, which doesn't count, since the crystal absorbs at or near those wavelengths.", "Sunlight (AM1.5G) offers 10.6 mA/cm² above the band gap of 2.20 eV, of which a film 500 nm thick on a mirror, with no reflection at its front, absorbs 3.4 by direct transitions. With only the radiative loss of a perfect absorber with that gap, a film's efficiency would be 5.9%. With so indirect a gap a real film also absorbs with a phonon's help, as silicon does, and could be far more efficient.", "Spin–orbit coupling, which is left out, narrows the band gap by 0.14 eV, but hardly changes the least direct one."]}, "run_times": {"this_property": ["HSE06 single point with band energies (12 atoms, 48 k-points, bands at 3 k-points): 21 s on 16 vCPUs (Intel Xeon).", "r²SCAN single point with independent-particle optics (12 atoms, 72 k-points, 36-point k-mesh for the optics, 129 bands, k·p interpolation between the k-points): 65 s on 4 vCPUs (Intel Xeon).", "r²SCAN single point with independent-particle optics (12 atoms, 72 k-points, 1 k-point for the optics, 54 empty bands): 24 s on 4 vCPUs (Intel Xeon).", "Together these used 12 vCPU-minutes."]}}